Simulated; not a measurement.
{"material": "amorphous Ge₂₄Te₄₄Se₃₂", "family": "selector and phase-change alloys", "design": {"base": "Te", "second": "Se", "second_percent": 32, "third": "Ge", "third_percent": 24, "fourth": null, "fourth_percent": 0}, "nominal_atomic_percent": {"Ge": 24.0, "Se": 32.0, "Te": 44.0}, "method": "One cell of this glass, which learned potentials quenched from the melt and DFT then relaxed. One cell's values scatter about the glass's. The melts were cooled under a load, which was chosen to bring six trial glasses near their measured densities. So fast a quench leaves more disorder than a real glass has, and the composition may really crystallise or unmix. The cells were relaxed in r²SCAN+rVV10 at one k-point, without spin, first by VASP and then more tightly by our DFT code, which moved this cell's atoms by up to 0.05 Å. The density, the neighbours, the spectrum and HSE06's levels are our DFT code's, of the cells as it left them. The moduli, the formation energy and any dielectric constant are VASP's, of the cells as VASP had left them. A cell counts as relaxed if no force is over 0.15 eV/Å. A learned potential proposes how the ions follow a strain or a field, and directions in which it slides are pinned. That can leave one cell's modulus a fifth too high. The moduli are Voigt's averages, an upper bound. Neighbours are counted within 0.4 Å of the sum of their covalent radii but not across four-membered rings, and their means are over the atoms. The mean bond length averages each kind of bond's median. The formation energy is from the elements' crystals and molecules, whose runs had their own cutoff and k-meshes, with no correction. The electrons' responses are plain r²SCAN's. The spectrum is our DFT code's, of independent electrons on a 2×2×2 mesh, with the empty bands raised by HSE06's shift. Tauc's line is fitted where α is 100,000 to 400,000 per cm. The index is at 1550 nm, from that spectrum alone. The index leaves out the defects' absorption, below the Tauc gap or under 0.25 eV in r²SCAN. From that cut up to the foot of the range of Tauc's fit, or to 0.2 eV above the cut if that is higher, ε₂ is capped by a curve of Tauc's form, (1 − cut/E)², which is scaled to meet the spectrum there, so that ε₂ falls to zero with no step. That shape is a choice. The cut, and the share of ε₂ that the cap keeps, are the whole glass's. A nearly gapless cell's index can be a fifth from the others'. In plain r²SCAN this cell's gap is 0.25 eV at Γ, but 0.06 eV on the spectrum's mesh, so a gap at Γ overstates its band gap.", "check_against_measurements": {"summary": "Against measurements on chalcogenide films and glasses, this method's mean error, and its root-mean-square error in a change, were: density 3% low and 4% (32 cases, and 1 with no value); Young's modulus 14% low and 20% (32 cases); index 7% high and 11% (18 cases); dielectric constant κ 4% high and 24% (8 cases, and 2 with no value); Tauc gap 22% low and 29% (27 cases). Over amorphous materials of all sorts, they were 1% high and 2% for 50 bond lengths, and 1% high and 13% for 53 coordination numbers. Between like materials the Tauc gap did no better than predicting no change. There were too few cases to judge dielectric constant κ. No formation energy or thermal conductivity was compared. The check didn't have the cap on the spectrum, or our DFT code's relaxation, spectra and levels, so the errors with those are untested.", "properties": {"density": {"bar": "met", "least_change_taken_as_resolved": "10%"}, "Young's modulus": {"bar": "missed, with an error in a change of 20%, against a bar of 13% and 44% for predicting no change", "least_change_taken_as_resolved": "22%"}, "refractive index": {"bar": "missed, with an error in a change of 11%, against a bar of 3.5% and 22% for predicting no change", "least_change_taken_as_resolved": "13%"}, "mean bond length": {"bar": "missed, with an error in a change of 2.7% among films, against a bar of 2% and 22% for predicting no change", "least_change_taken_as_resolved": "4%"}, "mean coordination number": {"bar": "missed, with an error in a change of 13% (15% among films), against a bar of 10% and 69% for predicting no change", "least_change_taken_as_resolved": "17%"}}, "failed": {"Tauc gap, between like materials": "an error in a change of 29%, against a bar of 9% and 24% for predicting no change"}}, "atoms_in_the_cell": {"Ge": 24, "Se": 32, "Te": 44}, "density_g_per_cm3": 4.978, "youngs_modulus_gpa": null, "mean_coordination": 2.54, "mean_bond_length_angstrom": 2.55, "formation_energy_ev_per_atom": -0.04, "refractive_index": 3.375, "tauc_gap_ev": 0.956, "bulk_modulus_gpa": null, "shear_modulus_gpa": null, "hse06_gap_between_levels_at_gamma_ev": 0.33, "failures": ["It gave no response to a field. As VASP had left it, its gap in r²SCAN is under 0.25 eV, which is too narrow for a finite field."], "structure_from_the_learned_potential": {"cubic_cell_side_angstrom": 14.843, "positions_angstrom": {"Ge": [[4.107, 14.496, 8.235], [0.008, 10.277, 9.692], [9.642, 3.078, 2.512], [1.589, 7.504, 8.675], [12.099, 4.976, 14.829], [6.48, 14.29, 10.66], [7.834, 0.638, 6.636], [3.725, 5.321, 10.714], [9.508, 9.462, 2.651], [7.662, 2.346, 13.178], [4.764, 5.807, 13.602], [4.925, 11.665, 0.874], [3.449, 4.78, 1.809], [7.586, 10.687, 14.667], [9.623, 8.835, 8.968], [10.03, 14.66, 11.765], [10.13, 8.973, 11.953], [8.382, 8.4, 6.263], [1.525, 10.931, 1.855], [2.138, 10.222, 4.789], [10.958, 3.545, 11.881], [9.266, 3.317, 6.128], [11.506, 1.012, 14.679], [13.708, 7.934, 12.532]], "Se": [[8.821, 4.971, 7.776], [10.72, 4.156, 4.496], [7.953, 9.209, 12.853], [2.714, 11.987, 0.06], [3.188, 6.631, 0.324], [1.468, 5.637, 10.274], [10.138, 5.065, 13.523], [11.717, 8.675, 13.677], [5.809, 9.461, 0.815], [10.661, 8.218, 6.926], [7.205, 2.482, 5.222], [7.853, 9.836, 4.412], [12.487, 1.909, 12.709], [4.788, 12.813, 9.873], [7.493, 9.499, 8.176], [11.971, 2.913, 1.322], [9.215, 0.39, 14.13], [9.615, 7.094, 10.593], [1.293, 12.246, 3.824], [5.839, 0.794, 12.492], [0.237, 12.383, 10.831], [7.337, 6.154, 6.283], [5.176, 12.256, 3.17], [8.91, 7.576, 1.296], [6.719, 5.334, 14.8], [2.821, 9.14, 2.784], [8.397, 13.014, 10.924], [3.964, 3.826, 12.545], [10.636, 10.562, 10.255], [6.406, 12.701, 14.191], [9.385, 11.366, 1.219], [10.044, 1.325, 7.2]], "Te": [[10.0, 0.469, 3.055], [12.941, 13.704, 10.788], [3.793, 10.411, 6.724], [0.092, 4.303, 4.57], [0.882, 1.037, 13.249], [2.356, 9.511, 10.398], [13.392, 8.08, 9.966], [3.118, 3.051, 7.221], [2.047, 13.13, 7.084], [7.797, 12.999, 5.845], [6.431, 1.312, 8.763], [14.292, 0.275, 2.717], [5.61, 3.39, 1.296], [4.921, 4.752, 8.424], [6.046, 14.627, 3.041], [12.989, 4.536, 10.501], [0.686, 0.683, 6.452], [10.289, 12.342, 6.791], [14.774, 1.825, 8.878], [14.164, 10.119, 0.832], [5.669, 7.432, 3.859], [8.849, 2.635, 10.696], [11.611, 12.532, 12.894], [4.101, 7.401, 7.567], [12.461, 3.52, 7.768], [14.751, 6.426, 2.777], [14.194, 5.386, 13.241], [14.171, 11.038, 7.252], [2.57, 14.265, 11.932], [3.639, 5.594, 4.285], [3.923, 1.424, 3.478], [0.846, 9.443, 13.303], [12.254, 0.519, 4.618], [12.09, 6.634, 2.008], [11.823, 9.405, 3.793], [2.467, 0.903, 0.872], [2.786, 1.434, 9.763], [1.27, 3.301, 1.55], [8.192, 6.246, 3.431], [14.788, 8.945, 5.586], [5.094, 7.36, 11.573], [11.788, 12.191, 4.48], [13.995, 5.646, 6.87], [12.916, 13.758, 0.579]]}}, "structure_relaxed_by_dft": {"cubic_cell_side_angstrom": 14.884, "positions_angstrom": {"Ge": [[4.195, 14.509, 8.591], [0.16, 10.295, 9.698], [9.558, 3.053, 2.357], [1.462, 7.089, 8.833], [12.109, 4.991, 0.087], [6.568, 14.299, 10.862], [7.798, 0.529, 6.684], [3.8, 5.062, 10.79], [9.601, 9.496, 2.653], [7.71, 2.365, 13.314], [4.79, 5.827, 13.644], [4.97, 11.67, 0.813], [3.415, 4.907, 1.822], [7.608, 10.593, 14.668], [9.651, 8.791, 8.99], [10.151, 14.707, 11.778], [10.186, 8.94, 11.999], [8.381, 8.372, 6.27], [1.591, 11.074, 1.962], [2.209, 10.541, 4.94], [10.954, 3.615, 12.016], [9.108, 3.259, 6.105], [11.57, 1.028, 14.734], [13.764, 7.995, 12.661]], "Se": [[8.734, 4.913, 7.769], [10.506, 4.146, 4.434], [8.001, 9.093, 12.882], [2.732, 12.139, 0.147], [3.155, 6.7, 0.274], [1.492, 5.259, 10.477], [10.102, 5.044, 13.727], [11.742, 8.682, 13.771], [5.778, 9.432, 0.772], [10.655, 8.175, 6.924], [7.048, 2.356, 5.304], [7.927, 9.824, 4.411], [12.53, 1.959, 12.75], [4.908, 12.75, 10.058], [7.489, 9.403, 8.229], [11.993, 2.902, 1.394], [9.299, 0.371, 14.174], [9.689, 7.06, 10.626], [1.213, 12.444, 3.883], [5.857, 0.789, 12.622], [0.404, 12.322, 10.98], [7.267, 6.161, 6.27], [5.477, 12.46, 3.01], [8.988, 7.588, 1.344], [6.722, 5.456, 0.018], [2.905, 9.358, 2.962], [8.472, 13.02, 11.038], [4.087, 3.735, 12.737], [10.664, 10.525, 10.279], [6.453, 12.602, 14.087], [9.374, 11.362, 1.177], [9.981, 1.297, 7.199]], "Te": [[9.901, 0.451, 3.018], [13.158, 13.613, 10.761], [4.101, 11.139, 6.631], [0.052, 4.291, 4.521], [0.944, 1.173, 13.112], [2.45, 9.305, 10.186], [13.493, 8.173, 10.083], [2.694, 2.578, 7.079], [3.992, 13.877, 6.074], [7.708, 12.913, 6.056], [6.352, 1.191, 8.844], [14.306, 0.334, 2.706], [5.587, 3.521, 1.343], [4.864, 4.446, 8.453], [6.059, 14.811, 2.302], [12.916, 4.723, 10.633], [0.309, 1.047, 6.298], [10.264, 12.365, 6.887], [13.969, 1.83, 8.622], [14.294, 10.19, 0.888], [5.669, 7.488, 3.915], [8.832, 2.78, 10.846], [11.695, 12.604, 12.875], [3.962, 6.921, 7.722], [12.228, 3.845, 7.769], [14.81, 6.503, 2.818], [14.161, 5.349, 13.272], [14.198, 11.199, 7.395], [2.692, 14.34, 12.083], [3.586, 5.664, 4.317], [3.979, 1.371, 3.336], [0.874, 9.443, 13.452], [12.184, 0.614, 4.553], [12.137, 6.663, 2.106], [11.946, 9.576, 3.742], [2.334, 1.018, 0.881], [2.456, 1.239, 9.638], [1.195, 3.47, 1.506], [8.196, 6.253, 3.463], [0.218, 9.112, 5.894], [5.118, 7.2, 11.49], [11.766, 12.34, 4.575], [14.132, 5.667, 6.871], [13.018, 13.849, 0.618]]}}, "structure_as_vasp_had_left_it": {"cubic_cell_side_angstrom": 14.895, "positions_angstrom": {"Ge": [[4.194, 14.511, 8.605], [0.151, 10.296, 9.691], [9.572, 3.061, 2.34], [1.471, 7.091, 8.834], [12.127, 4.997, 0.078], [6.571, 14.301, 10.874], [7.803, 0.526, 6.675], [3.796, 5.064, 10.824], [9.605, 9.496, 2.647], [7.713, 2.368, 13.323], [4.79, 5.819, 13.682], [4.97, 11.689, 0.812], [3.414, 4.913, 1.853], [7.614, 10.617, 14.677], [9.655, 8.804, 8.994], [10.156, 14.716, 11.781], [10.194, 8.957, 12.005], [8.383, 8.38, 6.272], [1.59, 11.083, 1.96], [2.208, 10.543, 4.943], [10.96, 3.622, 12.018], [9.119, 3.261, 6.102], [11.588, 1.029, 14.735], [13.778, 8.008, 12.658]], "Se": [[8.752, 4.918, 7.767], [10.517, 4.152, 4.426], [8.005, 9.117, 12.888], [2.729, 12.156, 0.144], [3.171, 6.713, 0.306], [1.49, 5.256, 10.479], [10.113, 5.05, 13.734], [11.755, 8.691, 13.776], [5.783, 9.449, 0.767], [10.66, 8.188, 6.925], [7.053, 2.365, 5.302], [7.926, 9.828, 4.406], [12.539, 1.961, 12.743], [4.907, 12.749, 10.073], [7.489, 9.412, 8.233], [12.017, 2.904, 1.385], [9.312, 0.37, 14.188], [9.686, 7.073, 10.635], [1.209, 12.45, 3.888], [5.851, 0.801, 12.618], [0.404, 12.344, 10.946], [7.275, 6.162, 6.266], [5.465, 12.462, 3.02], [8.99, 7.588, 1.337], [6.73, 5.422, 0.034], [2.912, 9.366, 2.96], [8.476, 13.016, 11.062], [4.051, 3.736, 12.777], [10.675, 10.54, 10.28], [6.459, 12.632, 14.104], [9.384, 11.374, 1.18], [9.989, 1.292, 7.192]], "Te": [[9.915, 0.453, 3.004], [13.164, 13.634, 10.747], [4.093, 11.135, 6.647], [0.05, 4.284, 4.52], [0.927, 1.15, 13.13], [2.444, 9.314, 10.21], [13.495, 8.17, 10.076], [2.731, 2.585, 7.098], [3.973, 13.88, 6.086], [7.714, 12.918, 6.046], [6.364, 1.179, 8.847], [14.327, 0.33, 2.702], [5.574, 3.504, 1.368], [4.895, 4.443, 8.498], [6.056, 14.824, 2.357], [12.926, 4.732, 10.634], [0.331, 1.082, 6.288], [10.27, 12.372, 6.886], [13.996, 1.835, 8.621], [14.302, 10.208, 0.878], [5.674, 7.493, 3.92], [8.833, 2.791, 10.847], [11.716, 12.614, 12.873], [3.995, 6.922, 7.759], [12.237, 3.848, 7.773], [14.823, 6.509, 2.818], [14.182, 5.359, 13.273], [14.209, 11.205, 7.382], [2.69, 14.337, 12.094], [3.582, 5.673, 4.351], [3.95, 1.362, 3.366], [0.878, 9.469, 13.44], [12.195, 0.602, 4.553], [12.143, 6.667, 2.103], [11.954, 9.574, 3.734], [2.324, 1.019, 0.883], [2.462, 1.238, 9.656], [1.19, 3.484, 1.505], [8.211, 6.254, 3.474], [0.211, 9.106, 5.884], [5.117, 7.201, 11.532], [11.777, 12.345, 4.57], [14.143, 5.671, 6.875], [13.033, 13.854, 0.608]]}}, "notes_on_the_results": {"why_null": "Values of youngs_modulus_gpa, bulk_modulus_gpa and shear_modulus_gpa that aren't known to be sound are left out."}, "run_times": ["melt and quench on a learned NEP in LAMMPS, and an anneal on PET-MAD-S 1.6, 6 runs (100 atoms): 1,171 to 1,308 s each on 4 vCPUs (AMD EPYC).", "r²SCAN+rVV10 relaxation in our DFT code, 6 runs (100 atoms): 80 to 435 s each on 8 vCPUs (AMD EPYC, Intel Xeon).", "r²SCAN optical spectrum and HSE06 levels in our DFT code, 6 runs (100 atoms): 122 to 192 s each on 16 vCPUs (AMD EPYC, Intel Xeon)."]}